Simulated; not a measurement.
{"series": "ZrO2 with 1 X on cation sites and 1 Ta on cation sites, in a cell of 32 formula units, stress-free", "what_changes": "the element X", "about": "These values are gathered from the members' own records, and the series may have further members that aren't given here. A pair of members is compared in the methods that have both. The methods disagree on it if two put it in opposite orders, each by more than any stated margin, and it's otherwise too close to tell if one is within that margin. Signs are counted likewise. A percentage is null where the mean size is within the margin. Agreement between methods doesn't show that they're right.", "quantities": [{"quantity": "the monoclinic (P2₁/c) phase's energy over the polar phase's, in meV per formula unit", "methods_and_checks": ["DFT, from structures that the learned potential PET-MAD proposed. Each semilocal functional has its own relaxations, and any other method is a single point on those of r²SCAN+rVV10. The nearest checks against measurements follow, for r²SCAN+rVV10. The tetragonal phase's energy over the monoclinic's at 0 K, against the heats of that change in hot HfO2 and ZrO2: 28% too high on 2 values (mark 30%); the change is 98% off. This missed our marks. Whether the dopants with which one lab found a high remanent polarisation (Y, La, Sr, Ba, Nd, Sm and Er) favour polar over monoclinic HfO2, at 6.25%, more than those with a low one (Al, Ga, In, Mg, Co and Ni): 42 of 42 pairs go the right way. This met our marks. The order within either group wasn't tested. Which way HfO2's phases move with more Y, Sr, Ba, Mg or Ce, against experiment: 5 of 6 go the right way. This met our marks. The wrong one is Mg's."], "members": [{"member": "Al", "r²SCAN+rVV10": -36.6, "r²SCAN": -52.1, "PBEsol": -54.4, "LDA": -42.1, "HSE06": -64.0}, {"member": "Ga", "r²SCAN+rVV10": -34.1, "r²SCAN": -49.7, "PBEsol": -51.9, "LDA": -39.6, "HSE06": -61.4}, {"member": "In", "r²SCAN+rVV10": -31.9, "r²SCAN": -47.8, "PBEsol": -49.9, "LDA": -37.0, "HSE06": -59.2}, {"member": "Sc", "r²SCAN+rVV10": -35.2, "r²SCAN": -51.3, "PBEsol": -53.6, "LDA": -40.6, "HSE06": -63.5}, {"member": "Y", "r²SCAN+rVV10": -31.6, "r²SCAN": -47.3, "PBEsol": -50.0, "LDA": -37.1, "HSE06": -58.6}, {"member": "La", "r²SCAN+rVV10": -25.8, "r²SCAN": -40.8, "PBEsol": -43.8, "LDA": -31.0, "HSE06": -51.3}, {"member": "Gd", "r²SCAN+rVV10": -30.3, "r²SCAN": -45.9, "PBEsol": -48.7, "LDA": -35.9, "HSE06": -57.0}, {"member": "Lu", "r²SCAN+rVV10": -33.0, "r²SCAN": -48.9, "PBEsol": -51.4, "LDA": -38.6, "HSE06": -60.0}], "agreement": {"margin": 2.0, "all methods": {"on_each_member's_sign": {"agree": 8, "disagree": 0}, "on_each_pair's_order": {"agree": 17, "disagree": 0, "too_close_to_tell": 11}}, "r²SCAN against r²SCAN+rVV10": {"on_each_member's_sign": {"agree": 8, "disagree": 0}, "on_each_pair's_order": {"agree": 19, "disagree": 0, "too_close_to_tell": 9}, "mean_difference": -15.7, "mean_absolute_difference_as_percent_of_the_mean_size": 48.5, "mean_absolute_difference_in_changes_between_members_as_percent_of_their_mean_size": 9.8}, "PBEsol against r²SCAN+rVV10": {"on_each_member's_sign": {"agree": 8, "disagree": 0}, "on_each_pair's_order": {"agree": 18, "disagree": 0, "too_close_to_tell": 10}, "mean_difference": -18.1, "mean_absolute_difference_as_percent_of_the_mean_size": 56.2, "mean_absolute_difference_in_changes_between_members_as_percent_of_their_mean_size": 8.1}, "LDA against r²SCAN+rVV10": {"on_each_member's_sign": {"agree": 8, "disagree": 0}, "on_each_pair's_order": {"agree": 19, "disagree": 0, "too_close_to_tell": 9}, "mean_difference": -5.42, "mean_absolute_difference_as_percent_of_the_mean_size": 16.8, "mean_absolute_difference_in_changes_between_members_as_percent_of_their_mean_size": 5.3}, "HSE06 against r²SCAN+rVV10": {"on_each_member's_sign": {"agree": 8, "disagree": 0}, "on_each_pair's_order": {"agree": 20, "disagree": 0, "too_close_to_tell": 8}, "mean_difference": -27.1, "mean_absolute_difference_as_percent_of_the_mean_size": 83.8, "mean_absolute_difference_in_changes_between_members_as_percent_of_their_mean_size": 22.4}}}, {"quantity": "the tetragonal (P4₂/nmc) phase's energy over the polar phase's, in meV per formula unit", "methods_and_checks": ["DFT, from structures that the learned potential PET-MAD proposed. Each semilocal functional has its own relaxations, and any other method is a single point on those of r²SCAN+rVV10. The nearest checks against measurements follow, for r²SCAN+rVV10. The tetragonal phase's energy over the monoclinic's at 0 K, against the heats of that change in hot HfO2 and ZrO2: 28% too high on 2 values (mark 30%); the change is 98% off. This missed our marks. Whether the dopants with which one lab found a high remanent polarisation (Y, La, Sr, Ba, Nd, Sm and Er) favour polar over monoclinic HfO2, at 6.25%, more than those with a low one (Al, Ga, In, Mg, Co and Ni): 42 of 42 pairs go the right way. This met our marks. The order within either group wasn't tested. Which way HfO2's phases move with more Y, Sr, Ba, Mg or Ce, against experiment: 5 of 6 go the right way. This met our marks. The wrong one is Mg's."], "members": [{"member": "Al", "r²SCAN+rVV10": 11.9, "r²SCAN": 14.0, "PBEsol": 14.3, "LDA": 0.1, "HSE06": 16.6}, {"member": "Ga", "r²SCAN+rVV10": 11.7, "r²SCAN": 14.4, "PBEsol": 12.8, "LDA": -2.0, "HSE06": 16.5}, {"member": "In", "r²SCAN+rVV10": 29.4, "r²SCAN": 31.9, "PBEsol": 28.8, "LDA": 15.2, "HSE06": 33.5}, {"member": "Sc", "r²SCAN+rVV10": 29.5, "r²SCAN": 32.4, "PBEsol": 28.9, "LDA": 14.4, "HSE06": 33.9}, {"member": "Y", "r²SCAN+rVV10": 24.0, "r²SCAN": 27.3, "PBEsol": 23.7, "LDA": 8.3, "HSE06": 29.1}, {"member": "La", "r²SCAN+rVV10": 23.1, "r²SCAN": 25.7, "PBEsol": 22.4, "LDA": 7.8, "HSE06": 28.0}, {"member": "Gd", "r²SCAN+rVV10": 23.5, "r²SCAN": 26.7, "PBEsol": 23.2, "LDA": 8.0, "HSE06": 28.4}, {"member": "Lu", "r²SCAN+rVV10": 26.5, "r²SCAN": 29.8, "PBEsol": 26.3, "LDA": 11.3, "HSE06": 31.0}], "agreement": {"margin": 2.0, "all methods": {"on_each_member's_sign": {"agree": 6, "disagree": 0, "too_close_to_tell": 2}, "on_each_pair's_order": {"agree": 22, "disagree": 0, "too_close_to_tell": 6}}, "r²SCAN against r²SCAN+rVV10": {"on_each_member's_sign": {"agree": 8, "disagree": 0}, "on_each_pair's_order": {"agree": 23, "disagree": 0, "too_close_to_tell": 5}, "mean_difference": 2.82, "mean_absolute_difference_as_percent_of_the_mean_size": 12.6, "mean_absolute_difference_in_changes_between_members_as_percent_of_their_mean_size": 6.5}, "PBEsol against r²SCAN+rVV10": {"on_each_member's_sign": {"agree": 8, "disagree": 0}, "on_each_pair's_order": {"agree": 23, "disagree": 0, "too_close_to_tell": 5}, "mean_difference": 0.1, "mean_absolute_difference_as_percent_of_the_mean_size": 3.5, "mean_absolute_difference_in_changes_between_members_as_percent_of_their_mean_size": 14.1}, "LDA against r²SCAN+rVV10": {"on_each_member's_sign": {"agree": 6, "disagree": 0, "too_close_to_tell": 2}, "on_each_pair's_order": {"agree": 23, "disagree": 0, "too_close_to_tell": 5}, "mean_difference": -14.6, "mean_absolute_difference_as_percent_of_the_mean_size": 64.9, "mean_absolute_difference_in_changes_between_members_as_percent_of_their_mean_size": 17.8}, "HSE06 against r²SCAN+rVV10": {"on_each_member's_sign": {"agree": 8, "disagree": 0}, "on_each_pair's_order": {"agree": 22, "disagree": 0, "too_close_to_tell": 6}, "mean_difference": 4.67, "mean_absolute_difference_as_percent_of_the_mean_size": 20.8, "mean_absolute_difference_in_changes_between_members_as_percent_of_their_mean_size": 4.8}}}, {"quantity": "the polar phase's gap, in eV", "methods_and_checks": ["DFT, from structures that the learned potential PET-MAD proposed. Each semilocal functional has its own relaxations, and any other method is a single point on those of r²SCAN+rVV10. The gap counts a defect's level. The nearest checks against measurements follow. The HSE06 gap, against a film of Hf0.5Zr0.5O2: 6% too high on 1 value (mark 10%). This met our marks."], "members": [{"member": "Al", "r²SCAN+rVV10": 4.06, "r²SCAN": 4.09, "PBEsol": 3.58, "LDA": 3.56, "HSE06": 5.19}, {"member": "Ga", "r²SCAN+rVV10": 4.11, "r²SCAN": 4.13, "PBEsol": 3.61, "LDA": 3.6, "HSE06": 5.23}, {"member": "In", "r²SCAN+rVV10": 4.13, "r²SCAN": 4.14, "PBEsol": 3.62, "LDA": 3.62, "HSE06": 5.25}, {"member": "Sc", "r²SCAN+rVV10": 4.14, "r²SCAN": 4.15, "PBEsol": 3.63, "LDA": 3.63, "HSE06": 5.25}, {"member": "Y", "r²SCAN+rVV10": 4.14, "r²SCAN": 4.15, "PBEsol": 3.64, "LDA": 3.63, "HSE06": 5.26}, {"member": "La", "r²SCAN+rVV10": 4.11, "r²SCAN": 4.13, "PBEsol": 3.61, "LDA": 3.6, "HSE06": 5.23}, {"member": "Gd", "r²SCAN+rVV10": 4.14, "r²SCAN": 4.15, "PBEsol": 3.64, "LDA": 3.63, "HSE06": 5.25}, {"member": "Lu", "r²SCAN+rVV10": 4.13, "r²SCAN": 4.14, "PBEsol": 3.63, "LDA": 3.62, "HSE06": 5.25}], "agreement": {"margin": 0.03, "all methods": {"on_each_member's_sign": {"agree": 8, "disagree": 0}, "on_each_pair's_order": {"agree": 5, "disagree": 0, "too_close_to_tell": 23}}, "r²SCAN against r²SCAN+rVV10": {"on_each_member's_sign": {"agree": 8, "disagree": 0}, "on_each_pair's_order": {"agree": 7, "disagree": 0, "too_close_to_tell": 21}, "mean_difference": 0.015, "mean_absolute_difference_as_percent_of_the_mean_size": 0.4, "mean_absolute_difference_in_changes_between_members_as_percent_of_their_mean_size": null}, "PBEsol against r²SCAN+rVV10": {"on_each_member's_sign": {"agree": 8, "disagree": 0}, "on_each_pair's_order": {"agree": 5, "disagree": 0, "too_close_to_tell": 23}, "mean_difference": -0.5, "mean_absolute_difference_as_percent_of_the_mean_size": 12.1, "mean_absolute_difference_in_changes_between_members_as_percent_of_their_mean_size": null}, "LDA against r²SCAN+rVV10": {"on_each_member's_sign": {"agree": 8, "disagree": 0}, "on_each_pair's_order": {"agree": 7, "disagree": 0, "too_close_to_tell": 21}, "mean_difference": -0.509, "mean_absolute_difference_as_percent_of_the_mean_size": 12.3, "mean_absolute_difference_in_changes_between_members_as_percent_of_their_mean_size": null}, "HSE06 against r²SCAN+rVV10": {"on_each_member's_sign": {"agree": 8, "disagree": 0}, "on_each_pair's_order": {"agree": 7, "disagree": 0, "too_close_to_tell": 21}, "mean_difference": 1.12, "mean_absolute_difference_as_percent_of_the_mean_size": 27.2, "mean_absolute_difference_in_changes_between_members_as_percent_of_their_mean_size": null}}}, {"quantity": "the barrier to uniform reversal by the tetragonal structure, in meV per formula unit", "methods_and_checks": ["DFT, from structures that the learned potential PET-MAD proposed. Each semilocal functional has its own relaxations, and any other method is a single point on those of r²SCAN+rVV10. A barrier is its top over the starting state, so it leaves out the larger climb from any lower structure on the way. Barriers have no measured values. The nearest checks against measurements follow, for r²SCAN+rVV10. The steepest slope of a uniform reversal's energy against its polarisation, on the route where it's least, against the coercive fields along c of (111) HfO2 films with Ce, Y or Zr: 7.7 times as large on 5 values (mark 50%). This missed our marks. Films switch by nuclei and moving walls."], "members": [{"member": "Al", "r²SCAN+rVV10": 30.7, "r²SCAN": 29.2, "PBEsol": 31.7, "LDA": 30.4, "HSE06": 28.7}, {"member": "Ga", "r²SCAN+rVV10": 30.0, "r²SCAN": 28.4, "PBEsol": 30.2, "LDA": 28.5, "HSE06": 28.2}, {"member": "In", "r²SCAN+rVV10": 41.9, "r²SCAN": 40.6, "PBEsol": 41.1, "LDA": 39.2, "HSE06": 40.5}, {"member": "Sc", "r²SCAN+rVV10": 43.0, "r²SCAN": 41.4, "PBEsol": 42.4, "LDA": 40.4, "HSE06": 41.7}, {"member": "Y", "r²SCAN+rVV10": 39.0, "r²SCAN": 37.6, "PBEsol": 38.7, "LDA": 36.3, "HSE06": 37.9}, {"member": "La", "r²SCAN+rVV10": 38.2, "r²SCAN": 37.5, "PBEsol": 36.4, "LDA": 34.4, "HSE06": 37.4}, {"member": "Gd", "r²SCAN+rVV10": 38.5, "r²SCAN": 37.0, "PBEsol": 38.1, "LDA": 35.8, "HSE06": 37.4}, {"member": "Lu", "r²SCAN+rVV10": 41.1, "r²SCAN": 39.5, "PBEsol": 40.6, "LDA": 38.4, "HSE06": 39.7}], "agreement": {"margin": 2.0, "all methods": {"on_each_member's_sign": {"agree": 8, "disagree": 0}, "on_each_pair's_order": {"agree": 19, "disagree": 0, "too_close_to_tell": 9}}, "r²SCAN against r²SCAN+rVV10": {"on_each_member's_sign": {"agree": 8, "disagree": 0}, "on_each_pair's_order": {"agree": 19, "disagree": 0, "too_close_to_tell": 9}, "mean_difference": -1.4, "mean_absolute_difference_as_percent_of_the_mean_size": 3.7, "mean_absolute_difference_in_changes_between_members_as_percent_of_their_mean_size": 5.4}, "PBEsol against r²SCAN+rVV10": {"on_each_member's_sign": {"agree": 8, "disagree": 0}, "on_each_pair's_order": {"agree": 20, "disagree": 0, "too_close_to_tell": 8}, "mean_difference": -0.4, "mean_absolute_difference_as_percent_of_the_mean_size": 1.9, "mean_absolute_difference_in_changes_between_members_as_percent_of_their_mean_size": 16.4}, "LDA against r²SCAN+rVV10": {"on_each_member's_sign": {"agree": 8, "disagree": 0}, "on_each_pair's_order": {"agree": 21, "disagree": 0, "too_close_to_tell": 7}, "mean_difference": -2.38, "mean_absolute_difference_as_percent_of_the_mean_size": 6.3, "mean_absolute_difference_in_changes_between_members_as_percent_of_their_mean_size": 19.7}, "HSE06 against r²SCAN+rVV10": {"on_each_member's_sign": {"agree": 8, "disagree": 0}, "on_each_pair's_order": {"agree": 20, "disagree": 0, "too_close_to_tell": 8}, "mean_difference": -1.36, "mean_absolute_difference_as_percent_of_the_mean_size": 3.6, "mean_absolute_difference_in_changes_between_members_as_percent_of_their_mean_size": 8.3}}}, {"quantity": "the barrier to uniform reversal across the cation planes, in meV per formula unit", "methods_and_checks": ["DFT, from structures that the learned potential PET-MAD proposed. Each semilocal functional has its own relaxations, and any other method is a single point on those of r²SCAN+rVV10. A barrier is its top over the starting state, so it leaves out the larger climb from any lower structure on the way. Barriers have no measured values. The nearest checks against measurements follow, for r²SCAN+rVV10. The steepest slope of a uniform reversal's energy against its polarisation, on the route where it's least, against the coercive fields along c of (111) HfO2 films with Ce, Y or Zr: 7.7 times as large on 5 values (mark 50%). This missed our marks. Films switch by nuclei and moving walls."], "members": [{"member": "Al", "r²SCAN+rVV10": 127.6, "r²SCAN": 141.5, "PBEsol": 131.9, "LDA": 127.0, "HSE06": 162.3}, {"member": "Ga", "r²SCAN+rVV10": 126.7, "r²SCAN": 140.7, "PBEsol": 131.9, "LDA": 127.1, "HSE06": 161.9}, {"member": "In", "r²SCAN+rVV10": 129.9, "r²SCAN": 142.9, "PBEsol": 135.1, "LDA": 131.2, "HSE06": 163.9}, {"member": "Sc", "r²SCAN+rVV10": 129.9, "r²SCAN": 142.7, "PBEsol": 135.2, "LDA": 131.4, "HSE06": 163.8}, {"member": "Y", "r²SCAN+rVV10": 130.0, "r²SCAN": 143.0, "PBEsol": 135.1, "LDA": 131.4, "HSE06": 164.0}, {"member": "La", "r²SCAN+rVV10": 126.6, "r²SCAN": 139.0, "PBEsol": 130.7, "LDA": 127.8, "HSE06": 159.4}, {"member": "Gd", "r²SCAN+rVV10": 128.7, "r²SCAN": 141.6, "PBEsol": 133.7, "LDA": 130.1, "HSE06": 162.6}, {"member": "Lu", "r²SCAN+rVV10": 131.1, "r²SCAN": 144.1, "PBEsol": 136.3, "LDA": 132.7, "HSE06": 165.1}], "agreement": {"margin": 2.0, "all methods": {"on_each_member's_sign": {"agree": 8, "disagree": 0}, "on_each_pair's_order": {"agree": 9, "disagree": 0, "too_close_to_tell": 19}}, "r²SCAN against r²SCAN+rVV10": {"on_each_member's_sign": {"agree": 8, "disagree": 0}, "on_each_pair's_order": {"agree": 10, "disagree": 0, "too_close_to_tell": 18}, "mean_difference": 13.1, "mean_absolute_difference_as_percent_of_the_mean_size": 10.2, "mean_absolute_difference_in_changes_between_members_as_percent_of_their_mean_size": 30.3}, "PBEsol against r²SCAN+rVV10": {"on_each_member's_sign": {"agree": 8, "disagree": 0}, "on_each_pair's_order": {"agree": 14, "disagree": 0, "too_close_to_tell": 14}, "mean_difference": 4.92, "mean_absolute_difference_as_percent_of_the_mean_size": 3.8, "mean_absolute_difference_in_changes_between_members_as_percent_of_their_mean_size": 24.2}, "LDA against r²SCAN+rVV10": {"on_each_member's_sign": {"agree": 8, "disagree": 0}, "on_each_pair's_order": {"agree": 14, "disagree": 0, "too_close_to_tell": 14}, "mean_difference": 1.02, "mean_absolute_difference_as_percent_of_the_mean_size": 0.9, "mean_absolute_difference_in_changes_between_members_as_percent_of_their_mean_size": 38.5}, "HSE06 against r²SCAN+rVV10": {"on_each_member's_sign": {"agree": 8, "disagree": 0}, "on_each_pair's_order": {"agree": 9, "disagree": 0, "too_close_to_tell": 19}, "mean_difference": 34.1, "mean_absolute_difference_as_percent_of_the_mean_size": 26.4, "mean_absolute_difference_in_changes_between_members_as_percent_of_their_mean_size": 37.6}}}, {"quantity": "the barrier on the lowest free path found, in meV per formula unit", "methods_and_checks": ["DFT, from structures that the learned potential PET-MAD proposed. Each semilocal functional has its own relaxations, and any other method is a single point on those of r²SCAN+rVV10. A barrier is its top over the starting state, so it leaves out the larger climb from any lower structure on the way. On a free path the rows of atoms needn't reverse in step, so its barrier depends on the cell's size. The main method is r²SCAN+rVV10. The other methods have only the saddle that is highest in the main one. Barriers have no measured values. The nearest checks against measurements follow, for r²SCAN+rVV10. The steepest slope of a uniform reversal's energy against its polarisation, on the route where it's least, against the coercive fields along c of (111) HfO2 films with Ce, Y or Zr: 7.7 times as large on 5 values (mark 50%). This missed our marks. Films switch by nuclei and moving walls."], "members": [{"member": "Al", "r²SCAN+rVV10": 21.9, "r²SCAN": 19.3, "PBEsol": 23.8, "LDA": 20.4, "HSE06": 21.2}, {"member": "Ga", "r²SCAN+rVV10": 21.7, "r²SCAN": 20.1, "PBEsol": 22.4, "LDA": 18.5, "HSE06": 21.1}, {"member": "In", "r²SCAN+rVV10": 38.1, "r²SCAN": 37.3, "PBEsol": 37.0, "LDA": 32.9, "HSE06": 37.3}, {"member": "Sc", "r²SCAN+rVV10": 39.2, "r²SCAN": 38.5, "PBEsol": 38.2, "LDA": 33.8, "HSE06": 38.7}, {"member": "Y", "r²SCAN+rVV10": 33.7, "r²SCAN": 33.4, "PBEsol": 33.1, "LDA": 28.4, "HSE06": 33.3}, {"member": "La", "r²SCAN+rVV10": 31.9, "r²SCAN": 30.7, "PBEsol": 30.9, "LDA": 26.2, "HSE06": 31.7}, {"member": "Gd", "r²SCAN+rVV10": 33.1, "r²SCAN": 32.6, "PBEsol": 32.4, "LDA": 27.7, "HSE06": 32.8}, {"member": "Lu", "r²SCAN+rVV10": 36.3, "r²SCAN": 35.8, "PBEsol": 35.5, "LDA": 31.2, "HSE06": 35.2}], "agreement": {"margin": 2.0, "all methods": {"on_each_member's_sign": {"agree": 8, "disagree": 0}, "on_each_pair's_order": {"agree": 21, "disagree": 0, "too_close_to_tell": 7}}, "r²SCAN against r²SCAN+rVV10": {"on_each_member's_sign": {"agree": 8, "disagree": 0}, "on_each_pair's_order": {"agree": 22, "disagree": 0, "too_close_to_tell": 6}, "mean_difference": -1.03, "mean_absolute_difference_as_percent_of_the_mean_size": 3.2, "mean_absolute_difference_in_changes_between_members_as_percent_of_their_mean_size": 11.0}, "PBEsol against r²SCAN+rVV10": {"on_each_member's_sign": {"agree": 8, "disagree": 0}, "on_each_pair's_order": {"agree": 22, "disagree": 0, "too_close_to_tell": 6}, "mean_difference": -0.325, "mean_absolute_difference_as_percent_of_the_mean_size": 3.0, "mean_absolute_difference_in_changes_between_members_as_percent_of_their_mean_size": 14.2}, "LDA against r²SCAN+rVV10": {"on_each_member's_sign": {"agree": 8, "disagree": 0}, "on_each_pair's_order": {"agree": 22, "disagree": 0, "too_close_to_tell": 6}, "mean_difference": -4.6, "mean_absolute_difference_as_percent_of_the_mean_size": 14.4, "mean_absolute_difference_in_changes_between_members_as_percent_of_their_mean_size": 19.1}, "HSE06 against r²SCAN+rVV10": {"on_each_member's_sign": {"agree": 8, "disagree": 0}, "on_each_pair's_order": {"agree": 21, "disagree": 0, "too_close_to_tell": 7}, "mean_difference": -0.575, "mean_absolute_difference_as_percent_of_the_mean_size": 1.8, "mean_absolute_difference_in_changes_between_members_as_percent_of_their_mean_size": 4.5}}}, {"quantity": "the polarisation that reverses by the tetragonal structure, in μC/cm²", "methods_and_checks": ["DFT, from structures that the learned potential PET-MAD proposed. Each semilocal functional has its own relaxations, and any other method is a single point on those of r²SCAN+rVV10. The nearest checks against measurements follow, for r²SCAN+rVV10. The polarisation by the tetragonal route, against spontaneous ones inferred from Y-doped HfO2 films: 12% off on 3 values (mark 20%). This met our marks. That polarisation, against √3 times the remanent one of (111) HfO2 films with Ce, Y or Zr: 2.1 times as large on 5 values (mark 20%); the changes are 46% off; 2 of 2 go the right way. This missed our marks. A remanent value counts only the part of a film that is polar and switches."], "members": [{"member": "Al", "r²SCAN+rVV10": 50.9, "r²SCAN": 48.5, "PBEsol": 51.8, "LDA": 54.3}, {"member": "Ga", "r²SCAN+rVV10": 51.3, "r²SCAN": 48.8, "PBEsol": 52.1, "LDA": 54.5}, {"member": "In", "r²SCAN+rVV10": 53.5, "r²SCAN": 51.3, "PBEsol": 54.2, "LDA": 56.3}, {"member": "Sc", "r²SCAN+rVV10": 53.7, "r²SCAN": 51.6, "PBEsol": 54.5, "LDA": 56.5}, {"member": "Y", "r²SCAN+rVV10": 53.3, "r²SCAN": 51.2, "PBEsol": 54.0, "LDA": 56.1}, {"member": "La", "r²SCAN+rVV10": 52.5, "r²SCAN": 50.3, "PBEsol": 53.2, "LDA": 55.4}, {"member": "Gd", "r²SCAN+rVV10": 53.3, "r²SCAN": 51.1, "PBEsol": 54.0, "LDA": 56.1}, {"member": "Lu", "r²SCAN+rVV10": 53.5, "r²SCAN": 51.5, "PBEsol": 54.3, "LDA": 56.4}], "agreement": {"margin": 0.3, "all methods": {"on_each_member's_sign": {"agree": 8, "disagree": 0}, "on_each_pair's_order": {"agree": 19, "disagree": 0, "too_close_to_tell": 9}}, "r²SCAN against r²SCAN+rVV10": {"on_each_member's_sign": {"agree": 8, "disagree": 0}, "on_each_pair's_order": {"agree": 19, "disagree": 0, "too_close_to_tell": 9}, "mean_difference": -2.21, "mean_absolute_difference_as_percent_of_the_mean_size": 4.2, "mean_absolute_difference_in_changes_between_members_as_percent_of_their_mean_size": 15.8}, "PBEsol against r²SCAN+rVV10": {"on_each_member's_sign": {"agree": 8, "disagree": 0}, "on_each_pair's_order": {"agree": 19, "disagree": 0, "too_close_to_tell": 9}, "mean_difference": 0.763, "mean_absolute_difference_as_percent_of_the_mean_size": 1.4, "mean_absolute_difference_in_changes_between_members_as_percent_of_their_mean_size": 6.8}, "LDA against r²SCAN+rVV10": {"on_each_member's_sign": {"agree": 8, "disagree": 0}, "on_each_pair's_order": {"agree": 19, "disagree": 0, "too_close_to_tell": 9}, "mean_difference": 2.95, "mean_absolute_difference_as_percent_of_the_mean_size": 5.6, "mean_absolute_difference_in_changes_between_members_as_percent_of_their_mean_size": 19.6}}}, {"quantity": "the polarisation that reverses across the cation planes, in μC/cm²", "methods_and_checks": ["DFT, from structures that the learned potential PET-MAD proposed. Each semilocal functional has its own relaxations, and any other method is a single point on those of r²SCAN+rVV10. The nearest checks against measurements follow, for r²SCAN+rVV10. The polarisation by the tetragonal route, against spontaneous ones inferred from Y-doped HfO2 films: 12% off on 3 values (mark 20%). This met our marks. That polarisation, against √3 times the remanent one of (111) HfO2 films with Ce, Y or Zr: 2.1 times as large on 5 values (mark 20%); the changes are 46% off; 2 of 2 go the right way. This missed our marks. A remanent value counts only the part of a film that is polar and switches."], "members": [{"member": "Al", "r²SCAN+rVV10": 70.1, "r²SCAN": 71.8, "PBEsol": 69.6, "LDA": 69.0}, {"member": "Ga", "r²SCAN+rVV10": 69.4, "r²SCAN": 71.1, "PBEsol": 69.0, "LDA": 68.6}, {"member": "In", "r²SCAN+rVV10": 66.8, "r²SCAN": 68.3, "PBEsol": 66.6, "LDA": 66.4}, {"member": "Sc", "r²SCAN+rVV10": 66.9, "r²SCAN": 68.3, "PBEsol": 66.6, "LDA": 66.4}, {"member": "Y", "r²SCAN+rVV10": 66.7, "r²SCAN": 68.2, "PBEsol": 66.5, "LDA": 66.3}, {"member": "La", "r²SCAN+rVV10": 66.9, "r²SCAN": 68.4, "PBEsol": 66.8, "LDA": 66.5}, {"member": "Gd", "r²SCAN+rVV10": 66.5, "r²SCAN": 68.1, "PBEsol": 66.4, "LDA": 66.2}, {"member": "Lu", "r²SCAN+rVV10": 66.6, "r²SCAN": 68.1, "PBEsol": 66.4, "LDA": 66.2}], "agreement": {"margin": 0.3, "all methods": {"on_each_member's_sign": {"agree": 8, "disagree": 0}, "on_each_pair's_order": {"agree": 13, "disagree": 0, "too_close_to_tell": 15}}, "r²SCAN against r²SCAN+rVV10": {"on_each_member's_sign": {"agree": 8, "disagree": 0}, "on_each_pair's_order": {"agree": 13, "disagree": 0, "too_close_to_tell": 15}, "mean_difference": 1.55, "mean_absolute_difference_as_percent_of_the_mean_size": 2.3, "mean_absolute_difference_in_changes_between_members_as_percent_of_their_mean_size": 8.5}, "PBEsol against r²SCAN+rVV10": {"on_each_member's_sign": {"agree": 8, "disagree": 0}, "on_each_pair's_order": {"agree": 14, "disagree": 0, "too_close_to_tell": 14}, "mean_difference": -0.25, "mean_absolute_difference_as_percent_of_the_mean_size": 0.4, "mean_absolute_difference_in_changes_between_members_as_percent_of_their_mean_size": 11.5}, "LDA against r²SCAN+rVV10": {"on_each_member's_sign": {"agree": 8, "disagree": 0}, "on_each_pair's_order": {"agree": 13, "disagree": 0, "too_close_to_tell": 15}, "mean_difference": -0.537, "mean_absolute_difference_as_percent_of_the_mean_size": 0.8, "mean_absolute_difference_in_changes_between_members_as_percent_of_their_mean_size": 19.8}}}]}